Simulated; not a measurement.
{"property": "adsorption energy", "adsorbate": "PH3", "adsorbate_name": "phosphine", "adsorbate_formula": "H3P", "surface": "a free monolayer of MoSe₂", "series": ["Adsorption of the hydrides of Si, P, S and Cl on a free monolayer of MoSe₂, changing the element", "Adsorption of PH3 on layered materials, changing the material"], "definition": "The energy of the slab with one adsorbate, less those of the relaxed clean slab and the free adsorbate, so that a negative one means binding. It has no zero-point, thermal or spin–orbit term.", "method": "Plane-wave PAW DFT, with a dipole correction and Gaussian smearing of 0.01 eV, extrapolated to none. r²SCAN+rVV10 relaxed the slabs at a cutoff of 570 eV with a shifted 2×2 mesh. rev-vdW-DF2, RPBE-D3, HSE06-D3 and ωB97M-V are self-consistent single points on those structures, at 510 eV (570 for ωB97M-V). D3 is the dftd3 library's, with zero damping for RPBE and Becke–Johnson damping for HSE06. The free adsorbate is in a box, at Γ. The DFT code's cutoffs are the middle of a smooth edge, and its single points have its search for lower electronic states. The slab's runs have no spin, and that with the adsorbate was tested for a magnetic state.", "slab": "The sheet has the bulk crystal's lattice, and one atom is held so that it can't drift. Its cell has 32 Se and 16 Mo, and one adsorbate on one side, which is 0.66 per nm².", "search": "The learned potential PET-MAD with D3 proposed poses from 80 starts and 48 further moves. DFT took a few steps in 10 trials, and went on to relax 4. The search was for the whole molecule, and didn't look for its reactions, whose products may lie much lower. Starts were put in contact, so a barrier may lie between the gas and a structure here.", "known_errors": "Against 9 measured energies of hydrocarbons, N₂ and CO on graphite or graphene, r²SCAN+rVV10 passed our check. It missed them by 0.01 eV on average (3% of their mean), and changes between like cases by 0.02 eV (7%). The other methods' errors in the energies were 6% in rev-vdW-DF2 and 6% in RPBE-D3. None of those adsorbates had P, so this case counts as unchecked. In 76 adsorptions of molecules on silicon and, less often, its oxide and nitride, mostly weak ones, the mean differences from our values corrected to CCSD(T) were 8% (0.05 eV) for r²SCAN+rVV10, 10% for rev-vdW-DF2, 12% for ωB97M-V, 15% for RPBE-D3 and 17% for HSE06-D3. In 70 random cases, two searches that were at least as thorough as this one differed by over 0.05 eV in five (by up to 1.2 eV, or about 50%), and in a sixth only one of them found a minimum with the molecule whole. So a lower structure is missed in a few per cent or more. In 25 cases, 1.3 to 2 times the area moved the energy by 0.02 eV on average (1%), and 0.19 at most. In 27 cases on nine crystalline faces, a slab half as thick again moved it by 0.01 eV on average (1%) and 0.08 at most, but on rutile TiO₂(110) the thickness moved it by up to 0.3 eV (12%).", "adsorption_energy_eV": {"r²SCAN+rVV10": -0.18, "rev-vdW-DF2": -0.18, "RPBE-D3": -0.21, "HSE06-D3": -0.3, "ωB97M-V": -0.22}, "agreement": "The 5 functionals agree on the sign. They span 0.12 eV, or 67% of r²SCAN+rVV10's value.", "in_r²SCAN+rVV10": {"geometry": {"about": "A bond here is a distance within 0.4 Å of the sum of two covalent radii, or 0.3 Å with H.", "binding": "No atom of it is within bonding distance of the surface, and it has no ordinary hydrogen bond.", "pair_that_comes_nearest_to_a_bond_ang": {"adsorbate P to surface Se": 3.58}, "height_of_its_lowest_P_over_the_outermost_Se_ang": 3.32, "its_most_changed_bonds_free_and_adsorbed_ang": {"P–H": [[1.419, 1.421], [1.419, 1.419], [1.419, 1.419]]}, "largest_move_in_the_slab_but_for_H_ang": {"Se": 0.01}, "shortest_distance_to_its_periodic_images_ang": 11.35}, "parts_of_the_energy_eV": {"straining_the_slab": 0.0, "straining_the_adsorbate": 0.0, "joining_the_two_in_those_shapes": -0.18}, "rVV10's_term_within_the_whole_eV": -0.12, "bader_charges_e": {"net_on_the_adsorbate's_atoms": 0.01}, "dipole_of_the_free_adsorbate_debye": 0.64, "shift_of_the_vacuum_level_on_adsorption_eV": -0.11, "vibrations": {"about": "Harmonic and unscaled. The slab is fixed. Modes against the surface are rough, and those under 100 cm⁻¹ aren't listed.", "free_per_cm": [2404, 2403, 2392, 1132, 1132, 1000], "adsorbed_per_cm": [2401, 2395, 2380, 1124, 1122, 991, 149, 136], "change_of_zero_point_energy_on_adsorption_eV": 0.02}, "structure": {"about": "In Å, from the slab's nearest atom, with z along the outward normal.", "cell_ang": [[13.222, 0.0, 0.0], [-6.611, 11.45, 0.0], [0.0, 0.0, 20.0]], "adsorbate": ["P -1.07 0.77 3.33", "H -0.29 -0.40 3.52", "H 0.06 1.58 3.09", "H -1.10 1.07 4.72"], "nearest_atoms_of_the_slab": ["Se 0.00 0.00 0.00", "Se 1.65 2.86 0.01", "Se -1.66 2.87 0.01", "Se -3.31 0.00 0.01", "Se -1.65 -2.86 0.01", "Se 1.65 -2.86 0.01", "Se 3.30 0.00 0.00", "Mo -1.66 0.96 -1.65", "Mo 1.65 0.96 -1.65", "Se 0.00 5.73 0.01"]}}, "orbital_levels_from_the_vacuum_eV": {"about": "A thin slab's edges differ from a thick crystal's, and may be those of either face. An empty level within 1.2 eV of the vacuum is left out.", "r²SCAN+rVV10": {"clean_slab_over_the_whole_zone": {"highest_filled": -5.58, "lowest_empty": -4.02}, "free_adsorbate": {"highest_filled": -6.95}, "with_the_adsorbate_on_the_mesh": {"highest_filled": -5.51, "lowest_empty": -3.86, "shares_of_those_on_the_adsorbate": [0.0, 0.0]}}, "HSE06": {"clean_slab_over_the_whole_zone": {"highest_filled": -5.73, "lowest_empty": -3.82}, "free_adsorbate": {"highest_filled": -7.51}, "with_the_adsorbate_on_the_mesh": {"highest_filled": -5.68, "lowest_empty": -3.67, "shares_of_those_on_the_adsorbate": [0.0, 0.0]}}}, "runs_below": "They are those on the slab with its adsorbate, and any that ran out of memory. The references' had like inputs, and are left out with their warnings. The first steps were stopped after six on purpose, which the DFT code can call a failure.", "run_times": ["search for poses with the learned potential PET-MAD-S 1.6.0 and D3 (52 atoms): 293 s on 16 vCPUs (AMD EPYC).", "r²SCAN+rVV10 first steps from several poses in the DFT code, 3 runs (52 atoms): 374 to 472 s each on 8 vCPUs (AMD EPYC, Intel Xeon).", "r²SCAN+rVV10 relaxation, 3 runs (52 atoms): 42 to 94 s each on 8 vCPUs (AMD EPYC, Intel Xeon).", "r²SCAN+rVV10 forces at displaced structures, for vibrations, in the DFT code (52 atoms): 1,695 s on 8 vCPUs (Intel Xeon).", "r²SCAN+rVV10 single point, 2 runs (52 atoms): 777 to 1,020 s each on 8 vCPUs (AMD EPYC, Intel Xeon).", "rev-vdW-DF2 and RPBE single points (52 atoms): 50 s on 8 vCPUs (AMD EPYC).", "HSE06 single point (52 atoms): 1,103 s on 8 vCPUs (AMD EPYC).", "run in the DFT code that needed more memory: 1,199 s on 8 vCPUs (AMD EPYC).", "ωB97M-V single point (52 atoms): 5,069 s on 16 vCPUs (Intel Xeon)."]}